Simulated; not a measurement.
{"formula": "Ag7TaS6", "space_group": "Pc", "property": "electric field gradients and quadrupole couplings", "method": {"name": "r²SCAN", "program": "dft", "known_error": "In our tests on 74 crystals, 83 quadrupole couplings of various elements lay typically 10% from the measured ones, and within 25% four times in five, though small ones can be far off."}, "notes": ["The gradients are for atoms at rest. Vzz is the tensor's principal value of largest size. A coupling is the size of eQVzz/h, for the isotope's tabulated quadrupole moment Q (Stone, IAEA, INDC(NDS)-0833, 2021). A site's number counts its element's sites in the structure's order.", "Spin–orbit coupling is left out, which can move the gradients at and beside Ta. In our tests it moved some heavy elements' by next to nothing, and Bi's in Bi₂Se₃ by over half.", "The remaining notes are on the crystal's structure and ground state.", "r²SCAN puts Cu's and Ag's filled d levels too high, so such a compound's gap is typically 0.6 to 1.1 eV too narrow, and can close."], "caution": "Some of these results are doubtful; see the notes after them.", "values": {"sites": {"Ag1": {"Vzz_1e21_V_per_m2": 10.5, "asymmetry": 0.91}, "Ag2": {"Vzz_1e21_V_per_m2": -3.51, "asymmetry": 0.83}, "Ag3": {"Vzz_1e21_V_per_m2": -10.3, "asymmetry": 0.98}, "Ag4": {"Vzz_1e21_V_per_m2": -7.99, "asymmetry": 0.81}, "Ag5": {"Vzz_1e21_V_per_m2": -9.29, "asymmetry": 0.99}, "Ag6": {"Vzz_1e21_V_per_m2": 10.7, "asymmetry": 0.97}, "Ag7": {"Vzz_1e21_V_per_m2": -13.3, "asymmetry": 0.68}, "Ta": {"Vzz_1e21_V_per_m2": -10.1, "asymmetry": 0.61, "isotope": "181Ta", "quadrupole_coupling_size_MHz": 774, "highest_NQR_line_MHz": 159}, "S1": {"Vzz_1e21_V_per_m2": -4.44, "asymmetry": 0.07, "Vzz_axis": "at 15° to its shortest bond (to Ta)", "isotope": "33S", "quadrupole_coupling_size_MHz": 7.44, "highest_NQR_line_MHz": 3.73}, "S2": {"Vzz_1e21_V_per_m2": -4.31, "asymmetry": 0.98, "isotope": "33S", "quadrupole_coupling_size_MHz": 7.24, "highest_NQR_line_MHz": 4.16}, "S3": {"Vzz_1e21_V_per_m2": -4.14, "asymmetry": 0.5, "Vzz_axis": "towards a neighbouring Ta", "isotope": "33S", "quadrupole_coupling_size_MHz": 6.94, "highest_NQR_line_MHz": 3.61}, "S4": {"Vzz_1e21_V_per_m2": -2.11, "asymmetry": 0.98, "isotope": "33S", "quadrupole_coupling_size_MHz": 3.54, "highest_NQR_line_MHz": 2.03}, "S5": {"Vzz_1e21_V_per_m2": -4.57, "asymmetry": 0.29, "Vzz_axis": "towards a neighbouring Ta", "isotope": "33S", "quadrupole_coupling_size_MHz": 7.67, "highest_NQR_line_MHz": 3.89}, "S6": {"Vzz_1e21_V_per_m2": 2.68, "asymmetry": 0.86, "Vzz_axis": "along c", "isotope": "33S", "quadrupole_coupling_size_MHz": 4.5, "highest_NQR_line_MHz": 2.51}}}, "structure": {"cell": {"a": 7.75, "b": 7.264, "c": 13.249, "beta": 126.58}, "sites": [["Ag", "2a", 0, 0.0147, 0], ["Ag", "2a", 0.0302, 0.4277, 0.9606], ["Ag", "2a", 0.2802, 0.4695, 0.7588], ["Ag", "2a", 0.4436, 0.1406, 0.9361], ["Ag", "2a", 0.6183, 0.2134, 0.7972], ["Ag", "2a", 0.8293, 0.344, 0.5662], ["Ag", "2a", 0.9599, 0.0347, 0.1987], ["Ta", "2a", 0.5727, 0.2479, 0.2615], ["S", "2a", 0.4624, 0.2341, 0.3892], ["S", "2a", 0.4212, 0.0115, 0.1198], ["S", "2a", 0.443, 0.4931, 0.6381], ["S", "2a", 0.8188, 0.273, 0.0325], ["S", "2a", 0.9391, 0.2471, 0.3629], ["S", "2a", 1.0669, 0.2691, 0.7964]], "relaxed_in": "r²SCAN", "starting_structure": "a measured one from the Crystallography Open Database"}, "ground_state": {"method": "r²SCAN", "program": "dft", "energy_above_hull_meV_per_atom": 8, "magnetic_order": "none"}, "notes_on_the_results": {"notes": ["By Löwdin's projections, S1's p orbital along the axis of Vzz holds 1.55 electrons, and the two across it 1.59 each on average; S2's p orbital along the axis of Vzz holds 1.54 electrons, and the two across it 1.59 each on average; S5's p orbital along the axis of Vzz holds 1.55 electrons, and the two across it 1.59 each on average. These counts move charge from anions to cations, so they compare only between sites with like neighbours, and to about 0.03 electron. In our tests an imbalance of under 0.2 electron followed the gradient poorly.", "Where the asymmetry is near 1, Vzz's sign and axis say little.", "The remaining notes are on the crystal's structure and ground state.", "The crystal's relaxation moved far from the starting structure.", "Learned potentials relaxed some other structures of this formula and put them higher, and DFT didn't calculate them, so one may still be lower."]}, "run_times": {"this_property": ["r²SCAN single point with electric field gradients (28 atoms, 72 k-points): 32 s on 16 vCPUs (AMD EPYC).", "r²SCAN single point (28 atoms, 72 k-points): 55 s on 16 vCPUs (AMD EPYC).", "Together these used 23 vCPU-minutes."]}}